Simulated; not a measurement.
{"formula": "LaRh2Bi", "space_group": "Pnma", "property": "Bader charges", "method": {"name": "r²SCAN, with Bader's analysis of the density", "program": "our DFT code", "known_error": "In our tests on over 100 crystals, our DFT code's and VASP's mean charges of an element differed by 0.01 e in the median, and by about 0.3 e at most, in perchlorates, where our DFT code's match a calculation with all the electrons."}, "notes": ["A Bader charge is not an oxidation state: in a salt it's usually smaller, and in an alloy it also counts how the atoms share the space.", "Our own script averages the atoms' charges, and gives any maximum of the density on a bond between two like atoms of a non-metal or metalloid to those atoms.", "Electrons between the atoms, as in an electride, count as an atom's unless the density has a maximum there.", "The values leave out spin–orbit coupling."], "structure": {"cell": {"a": 7.101, "b": 4.653, "c": 10.477}, "sites": [["La", "4c", 0.2106, 0.25, 0.1527], ["Rh", "4c", 0.0453, 0.25, 0.9108], ["Rh", "4c", 0.2277, 0.25, 0.4456], ["Bi", "4c", 0.4433, 0.25, 0.8633]], "relaxed_in": "r²SCAN", "starting_structure": "a calculated one from the Alexandria database"}, "values": {"mean_charges_e": {"La": 1.44, "Rh": -0.67, "Bi": -0.11}, "mean_basin_volumes_Å3": {"La": 21.0, "Rh": 20.0, "Bi": 25.5}}, "ground_state": {"method": "r²SCAN", "program": "our DFT code", "energy_above_hull_meV_per_atom": 98, "magnetic_order": "none"}, "run_times": {"this_property": ["Our DFT code, r²SCAN single point with Bader charges (16 atoms, 280 k-points): 28 s on 16 vCPUs (Intel Xeon)."]}}